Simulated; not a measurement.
{"formula": "Mg9Si5", "space_group": "R-3c", "property": "orbital make-up of the electronic states", "method": {"name": "r²SCAN, with Löwdin's projections of the states", "program": "our DFT code", "known_error": "In our tests on 61 crystals, our DFT code and VASP agreed within 0.05 eV on a centre and 1 point on a share nine times in ten, but another choice of orbitals often changes a share by 10 to 60% of itself, and typically moves a centre by 0.1 eV, or by 0.3 for an early metal's d and 0.7 for a metal's p."}, "notes": ["Our DFT code projects the states on free atoms' orbitals, made orthogonal by Löwdin's method, and our own script averages over energy, so counts and shares are approximate.", "A shell's centre is the mean energy of the middle 80% of its filled states, over all its element's atoms, and its marks are the means around their 10% and 90% points. Its count includes its share of the bonds, so a formally empty shell has one too.", "Energies are from the valence-band top, and states are counted down to −17 eV. A shell may have gaps between its marks, so its centre is a mean and needn't be a level. Weight in a distant band can pull a mark far out, and the centre too.", "The shares of the highest filled and the lowest empty state are means over any states that are degenerate with them. Those within 0.3 eV can differ, since a flatter band nearby can outweigh that state."], "caution": "Some of these results are doubtful; see the notes after them.", "values": {"filled_shells": {"Si 3p": {"electrons_per_atom": 4.3, "centre_eV": -2.5, "lower_mark_eV": -5.0, "upper_mark_eV": -0.7}}, "shares_within_0.3_eV_of_the_valence_band_top_percent": {"Si 3p": 85, "the rest": 15}, "shares_within_0.3_eV_of_the_conduction_band_bottom_percent": {"Si 3p": 11, "the rest": 89}, "shares_of_the_highest_filled_state_percent": {"Si 3p": 92, "the rest": 8}, "shares_of_the_lowest_empty_state_percent": {"Si 3p": 5, "the rest": 95}}, "structure": {"cell": {"a": 7.145, "c": 36.823}, "sites": [["Mg", "18e", 0.3991, 0, 0.25], ["Mg", "36f", 0.0115, 0.2611, 0.6944], ["Si", "6a", 0, 0, 0.25], ["Si", "12c", 0, 0, 0.0333], ["Si", "12c", 0, 0, 0.1368]], "relaxed_in": "r²SCAN", "starting_structure": "a calculated one from the Open Quantum Materials Database"}, "ground_state": {"method": "r²SCAN", "program": "our DFT code", "energy_above_hull_meV_per_atom": 68, "magnetic_order": "none"}, "notes_on_the_results": {"notes": ["The rest of the states lies in shells that aren't named, such as most elements' outer s, or in no orbital, as between the atoms. At the conduction-band bottom it is so large that the named shells are a poor description. Most metals' empty p shells aren't projected on, so their neighbours' counts and shares take in part of that weight.", "The remaining notes are on the crystal's structure and ground state.", "In r²SCAN, a gap as narrow as this crystal's is often half the real one, or less."]}, "run_times": {"this_property": ["Our DFT code, r²SCAN single point with density of states (28 atoms, 5×5×5 k-mesh, 9×9×9 k-mesh for the density of states): 55 s on 16 vCPUs (AMD EPYC)."]}}